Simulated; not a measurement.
{"material": "Ba₀.₅Ca₀.₅Zr₀.₅Hf₀.₅O₃/KTaO₃ on Ba₀.₅Ca₀.₅Zr₀.₅Hf₀.₅O₃(001)", "family": "junctions of perovskite oxides", "design": {"substrate": "Ba0.5Ca0.5Zr0.5Hf0.5O3", "face": "001", "first": "Ba0.5Ca0.5Zr0.5Hf0.5O3", "second": "KTaO3"}, "junction": "Ba₀.₅Ca₀.₅Zr₀.₅Hf₀.₅O₃/KTaO₃ on Ba₀.₅Ca₀.₅Zr₀.₅Hf₀.₅O₃(001)", "structure": "perovskite", "substrate": "Ba₀.₅Ca₀.₅Zr₀.₅Hf₀.₅O₃", "face": "(001)", "method": {"program": "dft", "version": "0.2.0 for most permittivities and relaxations of superlattices", "settings": "PAW at 520 eV. Each layer is relaxed in r²SCAN as a strained bulk crystal. Its band edges are those of a dielectric-dependent hybrid, which is PBE0 with its share of exact exchange set once to the inverse of the layer's electronic permittivity in r²SCAN. r²SCAN adds the shifts from a finer k-mesh and from spin–orbit coupling. The potentials at the atoms of an r²SCAN superlattice line up the two layers, whose middles are held while the interfaces relax, and the barriers are the mean of its two interfaces'."}, "check_against_measurements": {"summary": "The barrier for holes was compared with five measured junctions (Schafranek et al., 2011; Treske et al., 2015; Baniecki et al., 2017; Kim et al., 2019; Hoffmann et al., 2026), which are too few for a verdict. Two of the five are photoemission values that their authors think 0.3 and 0.4 eV too small, and two more junctions were left out since laboratories disagree. Its mean error was 0.58 eV in a value, more than the measured values' mean size of 0.34 eV, and 0.43 eV in a change between two junctions, which beats predicting no change (0.73 eV) only through one of the five. Two barriers calculated as 1.1 eV were measured as 0.16 and 0.30 eV, and one calculated as −0.54 eV as 0.15 eV. HSE06, which hadn't been chosen beforehand, did better on the same five, with 0.37 eV in a value and 0.16 eV in a change. The barrier for electrons did worse than predicting no change, with a mean error of 1.2 eV on six junctions, whose values were derived from valence offsets and gaps, or from tunnelling fits that their authors call underestimates (Kim et al., 2017 and 2019; Cho et al., 2021). Alloys and the gaps are unchecked.", "properties": {"barrier for holes": {"bar": "missed, with too few cases, an error in a change of 0.43 eV, against a bar of 0.35 and 0.73 for predicting no change, and an error in a value of 0.58 eV, against a bar of 0.17", "least_change_taken_as_resolved": "0.75 eV"}}, "failed": {"barrier for electrons": "an error in a change of 0.83 eV, against a bar of 0.13 and 0.27 for predicting no change"}}, "warnings": "An alloy is one small ordered cell, the interfaces are undoped, and the atoms don't vibrate. Whether a layer could be grown, or would relax its strain, separate or take another structure, is untested. Each bulk layer keeps a centre of inversion, so a ferroelectric is calculated unpolarised. The superlattice's free planes can polarise. In five junctions with a titanate, barring their moves in the plane changed the r²SCAN line-up by up to 0.05 eV. Relaxed in the DFT code's r²SCAN, eleven alloys' lattice constants lay from 0.1% below to 0.8% above the interpolated ones, so an alloy's strains can be out by that much. Two B cations in equal amounts are in rock-salt order, whose gap may be far from a random alloy's. The layers share an AO plane at one interface and a BO₂ plane at the other, and the barriers are the mean of the two. Those planes leave no charge even where the cations' valences differ, so any electron gas is left out.", "definitions": "The barrier for electrons is the second layer's conduction edge less the first's, and that for holes is the first's valence edge less the second's. Of the four methods, the last is the result, and the only one that the check against measurements speaks of. The substrate only sets the lattice in the plane. Strain is positive under tension, against a lattice that in an alloy is interpolated linearly between calculated ones.", "barriers_from_the_first_layer_into_the_second_eV": {"r²SCAN": {"electrons": -1.526, "holes": -0.257}, "HSE06": {"electrons": -1.563, "holes": -0.29}, "dielectric-dependent hybrid": {"electrons": -1.651, "holes": -0.48}, "that hybrid with spin–orbit coupling": {"electrons": -1.777, "holes": -0.468}}, "calculated_alignment": "straddling (type I)", "layers": [{"material": "Ba₀.₅Ca₀.₅Zr₀.₅Hf₀.₅O₃", "is_an_ordered_model_of_an_alloy": true, "strains_along_the_cell_vectors_in_the_plane_percent": [0.0, 0.0], "principal_strains_in_the_plane_percent": [0.0, 0.0], "strain_along_the_growth_percent": 0.77, "mean_bonds_A": {"Zr–O": 2.106, "Hf–O": 2.09}, "mean_B_O_B_angles_degrees": {"in the plane": 157.3, "across the plane": 156.3}, "electronic_permittivity_r2scan": 4.31, "share_of_exact_exchange": 0.232, "orbitals_of_the_edges_r2scan": {"valence": {"O 2p": 0.991}, "conduction": {"O 2p": 0.033, "Zr 4d": 0.563, "Hf 5d": 0.403}}, "gap_eV": {"r²SCAN": 4.218, "HSE06": 5.227, "dielectric-dependent hybrid": 5.816, "that hybrid with spin–orbit coupling": 5.796}, "structure_before_relaxing_A": {"symbols": ["O", "O", "O", "O", "O", "O", "O", "O", "O", "O", "O", "O", "Zr", "Hf", "Hf", "Zr", "Ba", "Ca", "Ba", "Ca"], "cell": [[5.792, 0.0, 0.0], [0.0, 5.792, 0.0], [0.0, 0.0, 8.191]], "positions": [[1.3032, 1.5928, -0.204778], [4.1992, 1.3032, 0.204778], [1.5928, 4.4888, -0.204778], [4.4888, 4.1992, 0.204778], [0.289596, 0.0, 2.04775], [2.606404, 2.896, 2.04775], [1.3032, 1.5928, 4.300278], [4.1992, 1.3032, 3.890722], [1.5928, 4.4888, 4.300278], [4.4888, 4.1992, 3.890722], [-0.289596, 0.0, 6.14325], [3.185596, 2.896, 6.14325], [0.0, 0.0, 0.0], [2.896, 2.896, 0.0], [0.0, 0.0, 4.0955], [2.896, 2.896, 4.0955], [2.896, 0.0, 2.04775], [0.0, 2.896, 2.04775], [2.896, 0.0, 6.14325], [0.0, 2.896, 6.14325]]}, "structure_after_relaxing_A": {"symbols": ["O", "O", "O", "O", "O", "O", "O", "O", "O", "O", "O", "O", "Zr", "Hf", "Hf", "Zr", "Ba", "Ca", "Ba", "Ca"], "cell": [[5.792, 0.0, 0.0], [0.0, 5.792, 0.0], [0.001473, 0.001494, 8.254006]], "positions": [[1.204744, 1.707106, 7.850496], [4.135312, 1.247912, 0.00216], [1.658161, 4.545582, 8.251846], [4.588729, 4.086388, 0.40351], [0.192827, 0.387437, 2.072351], [2.508202, 2.705713, 2.054681], [1.191133, 1.693479, 4.530523], [4.144663, 1.240056, 4.126569], [1.648809, 4.553438, 4.127437], [4.60234, 4.100015, 3.723483], [5.600646, -0.385943, 6.181655], [3.28527, 3.087781, 6.199325], [-0.0, -0.0, 0.0], [2.896, 2.896, 0.0], [0.000736, 0.000747, 4.127003], [2.896736, 2.896747, 4.127003], [2.957171, -0.060957, 2.06353], [0.087595, 2.808299, 2.063482], [2.836301, 0.062451, 6.190476], [-0.086122, 2.985195, 6.190525]]}}, {"material": "KTaO₃", "is_an_ordered_model_of_an_alloy": false, "strains_along_the_cell_vectors_in_the_plane_percent": [2.64, 2.64], "principal_strains_in_the_plane_percent": [2.64, 2.64], "strain_along_the_growth_percent": -0.88, "mean_bonds_A": {"Ta–O": 2.024}, "mean_B_O_B_angles_degrees": {"in the plane": 180.0, "across the plane": 180.0}, "electronic_permittivity_r2scan": 5.0, "share_of_exact_exchange": 0.2, "orbitals_of_the_edges_r2scan": {"valence": {"O 2p": 1.0}, "conduction": {"Ta 5d": 1.0}}, "gap_eV": {"r²SCAN": 2.435, "HSE06": 3.374, "dielectric-dependent hybrid": 3.685, "that hybrid with spin–orbit coupling": 3.552}, "structure_before_relaxing_A": {"symbols": ["O", "O", "O", "O", "O", "O", "O", "O", "O", "O", "O", "O", "Ta", "Ta", "Ta", "Ta", "K", "K", "K", "K"], "cell": [[5.792, 0.0, 0.0], [0.0, 5.792, 0.0], [0.0, 0.0, 7.856187]], "positions": [[1.3032, 1.5928, -0.196415], [4.1992, 1.3032, 0.196415], [1.5928, 4.4888, -0.196415], [4.4888, 4.1992, 0.196415], [0.289585, 0.0, 1.964047], [2.606415, 2.896, 1.964047], [1.3032, 1.5928, 4.124508], [4.1992, 1.3032, 3.731679], [1.5928, 4.4888, 4.124508], [4.4888, 4.1992, 3.731679], [-0.289585, 0.0, 5.89214], [3.185585, 2.896, 5.89214], [0.0, 0.0, 0.0], [2.896, 2.896, 0.0], [0.0, 0.0, 3.928093], [2.896, 2.896, 3.928093], [2.896, 0.0, 1.964047], [0.0, 2.896, 1.964047], [2.896, 0.0, 5.89214], [0.0, 2.896, 5.89214]]}, "structure_after_relaxing_A": {"symbols": ["O", "O", "O", "O", "O", "O", "O", "O", "O", "O", "O", "O", "Ta", "Ta", "Ta", "Ta", "K", "K", "K", "K"], "cell": [[5.792, 0.0, 0.0], [0.0, 5.792, 0.0], [0.0, 0.0, 7.909986]], "positions": [[1.448151, 1.44785, 7.9102], [4.344151, 1.44815, -0.000215], [1.447849, 4.34385, 7.9102], [4.343849, 4.34415, -0.000215], [-3.4e-05, 0.000125, 1.977496], [2.896034, 2.896125, 1.977496], [1.448151, 1.44785, 3.954778], [4.344151, 1.44815, 3.955207], [1.447849, 4.34385, 3.954778], [4.343849, 4.34415, 3.955207], [5.792034, -0.000125, 5.932489], [2.895966, 2.895875, 5.932489], [0.0, -0.0, 0.0], [2.896, 2.896, 0.0], [0.0, -0.0, 3.954993], [2.896, 2.896, 3.954993], [2.896283, 0.000339, 1.977496], [-0.000283, 2.896339, 1.977496], [2.895717, -0.000339, 5.932489], [0.000283, 2.895661, 5.932489]]}}], "superlattice": {"thicknesses_A": {"Ba₀.₅Ca₀.₅Zr₀.₅Hf₀.₅O₃": 22.7, "KTaO₃": 25.7}, "atoms_held": [1, 3, 6, 8, 11, 14, 17, 20, 23, 26, 29, 31, 34, 36, 39, 42, 45, 48, 51, 53, 56, 59, 63, 66, 70, 73, 76, 79, 82, 85, 89, 92, 95, 98, 102, 105, 108, 111, 115, 118], "structure_before_relaxing_A": {"symbols": ["O", "O", "O", "O", "O", "O", "O", "O", "O", "O", "O", "O", "O", "O", "O", "O", "O", "O", "O", "O", "O", "O", "O", "O", "O", "O", "O", "O", "O", "O", "O", "O", "O", "Zr", "Zr", "Zr", "Hf", "Hf", "Hf", "Hf", "Hf", "Zr", "Zr", "Zr", "Ba", "Ba", "Ba", "Ca", "Ca", "Ca", "Ba", "Ba", "Ca", "Ca", "Ca", "O", "O", "O", "O", "O", "O", "O", "O", "O", "O", "O", "O", "O", "O", "O", "O", "O", "O", "O", "O", "O", "O", "O", "O", "O", "O", "O", "O", "O", "O", "O", "O", "O", "O", "O", "O", "O", "O", "O", "Ta", "Ta", "Ta", "Ta", "Ta", "Ta", "Ta", "Ta", "Ta", "Ta", "Ta", "Ta", "Ta", "K", "K", "K", "K", "K", "K", "K", "K", "K", "K", "K", "K", "K"], "cell": [[5.792, 0.0, 0.0], [0.0, 5.792, 0.0], [0.004051, 0.004108, 48.405971]], "positions": [[1.207322, 1.709721, 48.002461], [1.204744, 1.707106, 7.850496], [1.206217, 1.7086, 16.104502], [4.136785, 1.249406, 8.256166], [4.138258, 1.2509, 16.510172], [1.660739, 4.548196, 48.403811], [1.658161, 4.545582, 8.251846], [1.659634, 4.547076, 16.505852], [4.590202, 4.087882, 8.657516], [4.591675, 4.089376, 16.911522], [0.192827, 0.387437, 2.072351], [0.1943, 0.388931, 10.326357], [0.195773, 0.390425, 18.580363], [2.508202, 2.705713, 2.054681], [2.509675, 2.707207, 10.308687], [2.511148, 2.708701, 18.562693], [1.191133, 1.693479, 4.530523], [1.192606, 1.694973, 12.784529], [1.194079, 1.696467, 21.038535], [4.144663, 1.240056, 4.126569], [4.146136, 1.24155, 12.380575], [4.147609, 1.243044, 20.634581], [1.648809, 4.553438, 4.127437], [1.650282, 4.554932, 12.381443], [1.651755, 4.556426, 20.635449], [4.60234, 4.100015, 3.723483], [4.603813, 4.101509, 11.977489], [4.605286, 4.103003, 20.231495], [5.600646, 5.406057, 6.181655], [5.602119, 5.407551, 14.435661], [3.28527, 3.087781, 6.199325], [3.286743, 3.089275, 14.453331], [3.288216, 3.090769, 22.707337], [0.0, -0.0, -0.0], [0.001473, 0.001494, 8.254006], [0.002946, 0.002988, 16.508012], [2.897473, 2.897494, 8.254006], [2.898946, 2.898988, 16.508012], [0.000736, 0.000747, 4.127003], [0.002209, 0.002241, 12.381009], [0.003682, 0.003735, 20.635015], [2.896736, 2.896747, 4.127003], [2.898209, 2.898241, 12.381009], [2.899682, 2.899735, 20.635015], [2.957171, 5.731043, 2.06353], [2.958644, 5.732537, 10.317536], [2.960117, 5.734031, 18.571542], [0.087595, 2.808299, 2.063482], [0.089068, 2.809793, 10.317488], [0.090541, 2.811287, 18.571494], [2.836301, 0.062451, 6.190476], [2.837774, 0.063945, 14.444482], [5.705878, 2.985195, 6.190525], [5.707351, 2.986689, 14.444531], [5.708824, 2.988183, 22.698537], [1.452202, 1.451959, 24.676227], [1.452202, 1.451959, 32.586213], [1.452202, 1.451958, 40.496199], [4.348202, 1.452258, 24.675798], [4.348202, 1.452258, 32.585784], [4.348202, 1.452258, 40.49577], [4.348202, 1.452258, 48.405756], [1.4519, 4.347958, 24.676227], [1.4519, 4.347958, 32.586213], [1.4519, 4.347958, 40.496199], [4.3479, 4.348258, 24.675798], [4.3479, 4.348258, 32.585784], [4.3479, 4.348258, 40.49577], [4.3479, 4.348258, 48.405756], [0.004017, 0.004233, 26.653509], [0.004017, 0.004233, 34.563495], [0.004017, 0.004233, 42.473481], [2.900085, 2.900234, 26.653509], [2.900085, 2.900234, 34.563495], [2.900085, 2.900234, 42.473481], [1.452202, 1.451959, 28.630791], [1.452202, 1.451958, 36.540777], [1.452202, 1.451959, 44.450763], [4.348202, 1.452259, 28.63122], [4.348202, 1.452258, 36.541206], [4.348202, 1.452258, 44.451192], [1.4519, 4.347958, 28.630791], [1.4519, 4.347958, 36.540777], [1.4519, 4.347958, 44.450763], [4.3479, 4.348258, 28.63122], [4.3479, 4.348258, 36.541206], [4.3479, 4.348258, 44.451192], [0.004085, 0.003983, 22.698516], [0.004085, 0.003983, 30.608502], [0.004085, 0.003983, 38.518488], [0.004085, 0.003983, 46.428474], [2.900017, 2.899984, 30.608502], [2.900017, 2.899984, 38.518488], [2.900017, 2.899984, 46.428474], [0.004051, 0.004108, 24.676013], [0.004051, 0.004108, 32.585999], [0.004051, 0.004108, 40.495985], [2.900051, 2.900108, 24.676013], [2.900051, 2.900108, 32.585999], [2.900051, 2.900108, 40.495985], [2.896, 2.896, 0.0], [0.004051, 0.004108, 28.631006], [0.004051, 0.004108, 36.540992], [0.004051, 0.004108, 44.450978], [2.900051, 2.900108, 28.631006], [2.900051, 2.900108, 36.540992], [2.900051, 2.900108, 44.450978], [2.900334, 0.004447, 26.653509], [2.900334, 0.004447, 34.563495], [2.900334, 0.004447, 42.473481], [0.003768, 2.900448, 26.653509], [0.003768, 2.900448, 34.563495], [0.003768, 2.900448, 42.473481], [2.899768, 0.00377, 22.698516], [2.899768, 0.00377, 30.608502], [2.899768, 0.00377, 38.518488], [2.899768, 5.79577, 46.428474], [0.004334, 2.89977, 30.608502], [0.004334, 2.89977, 38.518488], [0.004334, 2.89977, 46.428474]]}, "structure_after_relaxing_A": {"symbols": ["O", "O", "O", "O", "O", "O", "O", "O", "O", "O", "O", "O", "O", "O", "O", "O", "O", "O", "O", "O", "O", "O", "O", "O", "O", "O", "O", "O", "O", "O", "O", "O", "O", "Zr", "Zr", "Zr", "Hf", "Hf", "Hf", "Hf", "Hf", "Zr", "Zr", "Zr", "Ba", "Ba", "Ba", "Ca", "Ca", "Ca", "Ba", "Ba", "Ca", "Ca", "Ca", "O", "O", "O", "O", "O", "O", "O", "O", "O", "O", "O", "O", "O", "O", "O", "O", "O", "O", "O", "O", "O", "O", "O", "O", "O", "O", "O", "O", "O", "O", "O", "O", "O", "O", "O", "O", "O", "O", "O", "Ta", "Ta", "Ta", "Ta", "Ta", "Ta", "Ta", "Ta", "Ta", "Ta", "Ta", "Ta", "Ta", "K", "K", "K", "K", "K", "K", "K", "K", "K", "K", "K", "K", "K"], "cell": [[5.792, 0.0, 0.0], [0.0, 5.792, 0.0], [0.004051, 0.004108, 48.405971]], "positions": [[1.537865, 1.447987, 48.347058], [1.204744, 1.707106, 7.850496], [1.209764, 1.707627, 16.105741], [4.136785, 1.249406, 8.256166], [4.128859, 1.250111, 16.506353], [1.446446, 4.26039, 48.550387], [1.658161, 4.545582, 8.251846], [1.662022, 4.558032, 16.518525], [4.590202, 4.087882, 8.657516], [4.588221, 4.095197, 16.943756], [0.15768, 0.327547, 2.088234], [0.1943, 0.388931, 10.326357], [0.163523, 0.403944, 18.599171], [2.612164, 2.755475, 2.038693], [2.509675, 2.707207, 10.308687], [2.51779, 2.717147, 18.580548], [1.199894, 1.688354, 4.484785], [1.192606, 1.694973, 12.784529], [1.092506, 1.798511, 20.993879], [4.135961, 1.209032, 4.132006], [4.146136, 1.24155, 12.380575], [4.130999, 1.301531, 20.659151], [1.679751, 4.558567, 4.131847], [1.650282, 4.554932, 12.381443], [1.601207, 4.575629, 20.599594], [4.646051, 4.054767, 3.728334], [4.603813, 4.101509, 11.977489], [4.582967, 4.125148, 20.392243], [5.605961, 5.398377, 6.182933], [5.602119, 5.407551, 14.435661], [3.291854, 3.083591, 6.195457], [3.286743, 3.089275, 14.453331], [3.166619, 3.032987, 22.760246], [0.011244, -0.038038, 0.027727], [0.001473, 0.001494, 8.254006], [-0.000808, 0.011512, 16.516878], [2.897473, 2.897494, 8.254006], [2.895829, 2.904405, 16.515532], [-0.002656, -0.023188, 4.131112], [0.002209, 0.002241, 12.381009], [-0.005091, 0.059157, 20.649749], [2.917426, 2.89806, 4.132141], [2.898209, 2.898241, 12.381009], [2.826343, 2.903199, 20.646616], [2.919091, 5.754495, 2.047481], [2.958644, 5.732537, 10.317536], [2.960273, 5.743967, 18.602324], [0.084314, 2.760206, 1.996271], [0.089068, 2.809793, 10.317488], [0.071842, 2.838984, 18.672076], [2.834359, 0.064041, 6.192982], [2.837774, 0.063945, 14.444482], [5.713374, 2.978924, 6.17312], [5.707351, 2.986689, 14.444531], [5.55247, 3.055744, 22.544573], [1.457732, 1.492702, 24.534068], [1.452202, 1.451959, 32.586213], [1.48066, 1.47585, 40.489806], [4.413442, 1.451426, 24.608005], [4.348202, 1.452258, 32.585784], [4.366963, 1.42653, 40.493251], [4.353245, 1.545558, 48.574469], [1.447032, 4.294162, 24.647687], [1.4519, 4.347958, 32.586213], [1.474195, 4.32001, 40.494568], [4.365977, 4.371051, 24.777635], [4.3479, 4.348258, 32.585784], [4.374934, 4.370051, 40.503545], [4.322771, 4.280568, 48.686222], [0.080863, 0.031922, 26.649103], [0.004017, 0.004233, 34.563495], [0.035284, 0.042142, 42.461401], [2.923914, 2.848754, 26.637831], [2.900085, 2.900234, 34.563495], [2.907216, 2.911387, 42.476081], [1.479162, 1.474026, 28.642909], [1.452202, 1.451958, 36.540777], [1.481441, 1.481387, 44.474685], [4.373943, 1.41777, 28.625268], [4.348202, 1.452258, 36.541206], [4.310691, 1.473166, 44.443928], [1.48235, 4.311394, 28.61654], [1.4519, 4.347958, 36.540777], [1.423257, 4.361288, 44.45079], [4.375993, 4.37255, 28.602167], [4.3479, 4.348258, 36.541206], [4.363897, 4.363171, 44.410157], [-0.071841, -0.265773, 22.733755], [0.026422, -0.004872, 30.602537], [0.004085, 0.003983, 38.518488], [-0.053721, 0.010622, 46.377619], [2.928427, 2.901994, 30.602012], [2.900017, 2.899984, 38.518488], [2.94853, 2.97011, 46.450326], [-0.155993, -0.007164, 24.659928], [0.004051, 0.004108, 32.585999], [-0.149715, -0.001343, 40.499914], [2.74728, 2.909866, 24.655086], [2.900051, 2.900108, 32.585999], [2.74736, 2.892795, 40.496159], [2.885191, 2.846261, 0.018081], [-0.148646, 0.001406, 28.619518], [0.004051, 0.004108, 36.540992], [-0.00882, -0.163653, 44.446366], [2.744856, 2.890409, 28.623068], [2.900051, 2.900108, 36.540992], [2.897043, 2.748277, 44.444043], [2.813491, 0.003353, 26.652188], [2.900334, 0.004447, 34.563495], [2.848768, -0.040026, 42.466769], [-0.077453, 2.889695, 26.658592], [0.003768, 2.900448, 34.563495], [-0.040258, 2.847978, 42.467705], [2.817407, 0.034326, 22.687644], [2.860343, -0.0008, 30.618892], [2.899768, 0.00377, 38.518488], [2.891995, 5.735218, 46.404399], [-0.037421, 2.898814, 30.618382], [0.004334, 2.89977, 38.518488], [0.001406, 2.829662, 46.423485]]}}, "run_times": ["r²SCAN relaxation of a strained layer in the DFT code, 4 runs (20 atoms): 20 to 224 s each on 16 vCPUs (AMD EPYC, Intel Xeon).", "r²SCAN bands and permittivity of a strained layer in the DFT code, 2 runs (20 atoms): 92 to 268 s each on 16 vCPUs (AMD EPYC, Intel Xeon).", "r²SCAN, HSE06, dielectric-dependent hybrid and spin–orbit levels of a strained layer in the DFT code, 2 runs (20 atoms): 115 to 225 s each on 16 vCPUs (AMD EPYC).", "r²SCAN relaxation of the superlattice (120 atoms): 277 s on 16 vCPUs (Intel Xeon)."]}